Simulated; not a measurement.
{"material": "amorphous Sc₂O₃", "defect": "interstitial C", "method": "These results are calculated by density functional theory, in the hybrid HSE06 unless a key names another functional. The film is modelled by 6 periodic cells, with no surface, which were chosen from 11 for a low energy and a wide gap. First the learned potential PET-MAD-S 1.6 quenched them from the melt at about 300 K/ps, with springs to keep hot anions from pairing. r²SCAN then aged each by keeping whichever of over 100 local disturbances lowered it, and r²SCAN+rVV10 relaxed it to zero stress. Plain r²SCAN then relaxed its atoms once more. Each site is a random hollow of a cell. The film only relaxes about the defect, and isn't melted or annealed with it, so an impurity that was there during growth may be bonded otherwise. The search can move the defect by a bond or more, and to another place at each charge. Our plane-wave PAW DFT code relaxed each charge at fixed volume and spin, first in r²SCAN (500 eV) from distorted starts and from the neighbouring charges' structures, and then in HSE06 (450 eV) from the best of those, at Γ. Spin–orbit coupling and zero-point motion are left out. Charged cells have Kumagai and Oba's correction, and vertical levels that of Gake et al., both in our own code, with the film's dielectric constants from perturbation theory in r²SCAN, at Γ in one to three of its cells.", "known_error": "In our tests, mostly on vacancies, H and main-group guests in oxides and nitrides, a site's thermodynamic level in HSE06 moved by 0.05 eV in VASP at the same structures (root mean square), by 0.2 in a cell four times as large, and by 0.2 with 60% more starts, which moved a mean of six sites by 0.1. Most hardly moved, and a few by 1 eV or more. Those starts moved HSE06's vertical levels by 0.4 eV, and formation energies in both HSE06 and r²SCAN by 0.2, apart from two sites in Si₃N₄. Where we compared them, HSE06's gaps of such cells lay from about 1.5 eV under measured ones (SiO₂ and AlN) to about 1 over (Nb₂O₅), so whether a level near an edge is in a real film's gap isn't settled.", "check_against_measurements": "In HSE06, eleven vertical levels in amorphous oxides were 0.9 eV from measured absorption, photoemission and detrapping energies (root mean square), which misses our bar of 0.6, though an absorption also has the attraction that these leave out. The error in a change was 1.2 eV, against 2.1 for predicting none. HSE06's thermodynamic levels in two silicate glasses failed against redox potentials in melts: under 80% of pairs were in order, and changes were worse than predicting none. A melt compensates each charge and these cells don't, and the errors follow the defect's charge, by about 1 eV for each unit.", "definitions": "A level is the Fermi level at which two relaxed charges are equal in energy, whatever barrier lies between them. A vertical level keeps the atoms of its first charge, and has no attraction between electron and hole. Each method's edges are its own highest filled and lowest empty levels of the same cell with nothing added. They can be tail states, and they and the film's own traps can lie on the miscoordinated atoms that a fast quench leaves. U is the level at which a charge gains an electron less that at which it loses one. It is given only at sites where every carrier is on or beside the defect, and the spin on the C changes in both steps with no bond between anions made or broken, so its mean needn't be the difference of the mean levels. A carrier counts as spread if under about half of it lies in a sphere of 15 atoms' volume. So small a cell can't hold a shallow, hydrogen-like state. A state with no unpaired electron is spin-restricted. Each method has its own state of each charge, which is the lowest that it found, except that one with a spread carrier has to be 0.7 eV lower to count, and one with a carrier trapped elsewhere 0.5 eV. Charges that weren't tried can be lower, as the film itself can trap further carriers. A bond is any contact within 0.45 Å of the covalent radii's sum that no third atom bridges at over 80°. Formation energies have the Fermi level at the method's own valence edge, and exchange atoms with graphite. They leave out what the glass itself gained, where undoing the defect shows a gain. If the C held all the change, its formal valence would be the charge. An atom's spin or share is that in its Voronoi cell.", "charges_tried": ["+4", "+3", "+2", "+1", "0", "−1", "−2", "−3", "−4"], "site": "3 of 6", "place_angstrom": [3.9, 3.09, 9.91], "the_host_cells_atoms_by_number_of_bonds_in_r2scan": {"O": {"3": 7, "4": 50, "5": 6}, "Sc": {"5": 7, "6": 29, "7": 6}}, "structure_before_relaxing_made_from_the_r2scan_host": {"lattice_angstrom": [[10.972, 0.239, -0.041], [0.236, 10.695, 0.01], [-0.048, 0.009, 10.808]], "positions_angstrom": {"O1": [4.18, 3.76, 8.28], "O2": [5.96, 6.38, 5.42], "O3": [0.23, 6.99, 4.33], "O4": [0.62, 2.57, 6.99], "O5": [9.85, 4.39, 8.11], "O6": [0.27, 7.98, 7.55], "O7": [0.22, 4.17, 4.36], "O8": [7.71, 6.17, 3.17], "O9": [1.71, 3.65, 9.35], "O10": [9.76, 1.34, 1.84], "O11": [8.09, -0.69, 7.94], "O12": [7.61, 0.47, 4.57], "O13": [7.88, 9.4, 2.67], "O14": [1.5, 1.31, 2.19], "O15": [1.94, 10.64, 6.9], "O16": [4.22, 0.92, 4.02], "O17": [9.3, 4.05, 2.15], "O18": [-0.25, 9.26, 2.39], "O19": [7.07, 4.14, 0.46], "O20": [6.58, 1.28, 6.84], "O21": [6.93, 5.18, 7.94], "O22": [2.82, 6.62, 3.83], "O23": [0.93, 1.33, 10.35], "O24": [1.37, 5.54, 7.01], "O25": [4.03, 7.01, 0.28], "O26": [11.72, 9.63, -0.66], "O27": [4.0, 6.42, 8.24], "O28": [6.54, 8.11, 7.61], "O29": [1.69, 6.77, 1.56], "O30": [8.19, 8.28, 5.46], "O31": [10.54, 9.99, 5.22], "O32": [5.22, 7.27, 2.76], "O33": [5.82, 3.65, 5.78], "O34": [2.28, 9.43, 1.46], "O35": [6.67, 1.41, 1.3], "O36": [9.64, 6.09, 6.08], "O37": [5.17, 10.01, 1.73], "O38": [3.79, 4.3, 0.58], "O39": [10.69, 11.37, 8.3], "O40": [10.3, 1.82, 4.45], "O41": [3.21, 4.38, 5.56], "O42": [4.7, 4.45, 3.07], "O43": [3.5, 8.24, 6.4], "O44": [3.96, 1.74, 12.04], "O45": [5.71, 9.26, 9.97], "O46": [1.3, 6.37, 9.72], "O47": [8.92, 2.56, 9.82], "O48": [8.96, 7.36, 8.43], "O49": [3.56, 0.89, 9.41], "O50": [3.49, 1.9, 6.35], "O51": [9.5, 5.49, 10.38], "O52": [1.06, 3.85, 1.47], "O53": [8.34, 4.19, 4.85], "O54": [7.43, 7.45, 0.47], "O55": [6.28, 1.52, 9.4], "O56": [2.64, -1.31, 4.02], "O57": [9.92, 6.72, 1.88], "O58": [9.0, 9.52, 10.46], "O59": [2.86, 8.79, 9.02], "O60": [5.72, 9.3, 4.69], "O61": [5.0, 10.31, 7.2], "O62": [8.97, 2.26, 6.78], "O63": [6.28, 2.6, 3.51], "Sc64": [11.25, 5.75, 11.49], "Sc65": [3.24, 5.11, 9.64], "Sc66": [3.38, 10.79, 2.51], "Sc67": [5.12, 5.11, 7.04], "Sc68": [10.87, 2.71, 8.92], "Sc69": [2.15, 8.03, 10.79], "Sc70": [1.43, 8.18, 3.07], "Sc71": [5.54, 8.17, 0.94], "Sc72": [7.47, 2.34, 5.36], "Sc73": [6.38, 11.13, 3.12], "Sc74": [3.35, -0.17, 5.74], "Sc75": [2.03, 10.66, 8.92], "Sc76": [9.13, 8.59, 1.39], "Sc77": [4.24, 7.82, 4.6], "Sc78": [8.17, 4.42, 9.31], "Sc79": [-0.04, 2.64, 2.84], "Sc80": [10.2, 9.48, 8.8], "Sc81": [10.64, 6.22, 8.31], "Sc82": [-0.76, 7.9, 5.8], "Sc83": [5.21, 0.51, -0.06], "Sc84": [6.48, 4.84, 4.14], "Sc85": [7.56, 8.52, 9.39], "Sc86": [4.33, 2.88, 4.68], "Sc87": [2.22, 7.37, 7.64], "Sc88": [1.61, 5.48, 4.97], "Sc89": [9.98, 3.91, 6.11], "Sc90": [9.64, 5.66, 3.78], "Sc91": [8.02, 1.26, 8.33], "Sc92": [7.74, 6.69, 6.81], "Sc93": [9.41, 0.14, 3.63], "Sc94": [11.11, 11.64, 6.27], "Sc95": [8.35, 2.48, 0.98], "Sc96": [6.69, -0.76, 6.32], "Sc97": [8.23, 5.66, 1.2], "Sc98": [5.38, 3.2, 1.54], "Sc99": [2.4, 3.46, 7.21], "Sc100": [3.68, 5.93, 2.04], "Sc101": [4.72, 8.59, 8.21], "Sc102": [2.25, 2.61, 11.27], "Sc103": [7.01, 8.0, 3.85], "Sc104": [4.85, 1.64, 7.94], "Sc105": [0.61, 10.67, 1.03], "C106": [3.9, 3.09, 9.91]}}, "gap_in_hse06_ev": 5.31, "gap_in_r2scan_ev": 3.99, "levels": [{"charges": "+4/+3", "above_valence_edge_in_hse06_ev": 3.43, "below_conduction_edge_in_hse06_ev": 1.88, "above_valence_edge_in_r2scan_ev": 2.49}, {"charges": "+3/+2", "above_valence_edge_in_hse06_ev": 1.84, "below_conduction_edge_in_hse06_ev": 3.47, "above_valence_edge_in_r2scan_ev": 0.96}, {"charges": "+2/+1", "above_valence_edge_in_hse06_ev": 3.87, "below_conduction_edge_in_hse06_ev": 1.44, "above_valence_edge_in_r2scan_ev": 2.96}, {"charges": "+1/0", "above_valence_edge_in_hse06_ev": 3.43, "below_conduction_edge_in_hse06_ev": 1.88, "above_valence_edge_in_r2scan_ev": 2.39, "notes_on_hse06": ["Here neither charge is the lowest anywhere in the gap."]}, {"charges": "0/−1", "above_valence_edge_in_hse06_ev": 2.86, "below_conduction_edge_in_hse06_ev": 2.45, "above_valence_edge_in_r2scan_ev": 1.99, "notes_on_hse06": ["Here neither charge is the lowest anywhere in the gap."]}, {"charges": "−1/−2", "above_valence_edge_in_hse06_ev": 3.23, "below_conduction_edge_in_hse06_ev": 2.08, "above_valence_edge_in_r2scan_ev": 2.39}, {"charges": "−2/−3", "above_valence_edge_in_hse06_ev": 4.7, "below_conduction_edge_in_hse06_ev": 0.61, "above_valence_edge_in_r2scan_ev": 3.76}, {"charges": "−3/−4", "above_valence_edge_in_hse06_ev": 3.14, "below_conduction_edge_in_hse06_ev": 2.17, "above_valence_edge_in_r2scan_ev": 2.36}, {"charges": "+4/+2", "above_valence_edge_in_hse06_ev": 2.63, "below_conduction_edge_in_hse06_ev": 2.68, "above_valence_edge_in_r2scan_ev": 1.72}, {"charges": "+2/0", "above_valence_edge_in_hse06_ev": 3.65, "below_conduction_edge_in_hse06_ev": 1.66, "above_valence_edge_in_r2scan_ev": 2.68}, {"charges": "+1/−1", "above_valence_edge_in_hse06_ev": 3.15, "below_conduction_edge_in_hse06_ev": 2.16, "above_valence_edge_in_r2scan_ev": 2.19, "notes_on_hse06": ["Here neither charge is the lowest anywhere in the gap."]}, {"charges": "−2/−4", "above_valence_edge_in_hse06_ev": 3.92, "below_conduction_edge_in_hse06_ev": 1.39, "above_valence_edge_in_r2scan_ev": 3.06}, {"charges": "+2/−2", "above_valence_edge_in_hse06_ev": 3.35, "below_conduction_edge_in_hse06_ev": 1.96, "above_valence_edge_in_r2scan_ev": 2.43}], "vertical_levels": [{"from_charge": "+3", "to_charge": "+4", "above_valence_edge_in_hse06_ev": 0.45, "below_conduction_edge_in_hse06_ev": 4.86}, {"from_charge": "+3", "to_charge": "+2", "above_valence_edge_in_hse06_ev": 4.19, "below_conduction_edge_in_hse06_ev": 1.12}, {"from_charge": "+2", "to_charge": "+3", "above_valence_edge_in_hse06_ev": -0.42, "below_conduction_edge_in_hse06_ev": 5.73, "notes_on_hse06": ["Here it lies within the valence band."]}, {"from_charge": "+2", "to_charge": "+1", "above_valence_edge_in_hse06_ev": 4.94, "below_conduction_edge_in_hse06_ev": 0.37}, {"from_charge": "+1", "to_charge": "+2", "above_valence_edge_in_hse06_ev": 2.63, "below_conduction_edge_in_hse06_ev": 2.68}, {"from_charge": "+1", "to_charge": "0", "above_valence_edge_in_hse06_ev": 5.26, "below_conduction_edge_in_hse06_ev": 0.05}, {"from_charge": "0", "to_charge": "+1", "above_valence_edge_in_hse06_ev": 1.7, "below_conduction_edge_in_hse06_ev": 3.61}, {"from_charge": "0", "to_charge": "−1", "above_valence_edge_in_hse06_ev": 4.84, "below_conduction_edge_in_hse06_ev": 0.47}, {"from_charge": "−1", "to_charge": "0", "above_valence_edge_in_hse06_ev": 1.49, "below_conduction_edge_in_hse06_ev": 3.82}, {"from_charge": "−1", "to_charge": "−2", "above_valence_edge_in_hse06_ev": 4.26, "below_conduction_edge_in_hse06_ev": 1.05}, {"from_charge": "−2", "to_charge": "−1", "above_valence_edge_in_hse06_ev": 2.15, "below_conduction_edge_in_hse06_ev": 3.16}, {"from_charge": "−3", "to_charge": "−2", "above_valence_edge_in_hse06_ev": 1.94, "below_conduction_edge_in_hse06_ev": 3.37}, {"from_charge": "−3", "to_charge": "−4", "above_valence_edge_in_hse06_ev": 4.97, "below_conduction_edge_in_hse06_ev": 0.34}, {"from_charge": "−4", "to_charge": "−3", "above_valence_edge_in_hse06_ev": 2.36, "below_conduction_edge_in_hse06_ev": 2.95}], "u_by_charge_in_hse06_ev": {"+3": -1.59, "+2": 2.04, "+1": -0.44, "0": -0.57, "−1": 0.37, "−2": 1.48, "−3": -1.57}, "states_in_hse06": [{"charge": "+4", "unpaired_electrons": 0, "lowest_of_the_charges_tried_at_fermi_levels": "below 2.63 eV", "formation_energy_in_r2scan_ev": -4.28, "correction_included_in_hse06_ev": 1.58, "bonds_of_the_added_C": "O at 1.26, O at 1.28, O at 1.30 Å", "other_minima": [{"uncorrected_energy_over_this_in_hse06_ev": 0.53, "unpaired_electrons": 0}], "unpaired_electrons_tried_in_either_method": [0], "starts": {"HSE06": 2, "r²SCAN": 11}, "largest_force_ev_per_angstrom": 0.048, "relaxed_positions_of_atoms_that_moved_over_0.15_angstrom": {"O1": [3.99, 3.55, 8.45], "O2": [6.12, 6.5, 5.43], "O5": [10.07, 4.4, 8.29], "O7": [-0.04, 4.17, 4.4], "O8": [7.59, 6.08, 3.18], "O9": [2.05, 3.45, 9.44], "O12": [7.71, 0.3, 4.64], "O20": [6.77, 1.38, 6.74], "O21": [7.09, 5.19, 7.93], "O24": [1.81, 5.48, 6.7], "O31": [10.75, 9.97, 5.09], "O33": [5.11, 4.07, 5.88], "O35": [6.66, 1.52, 1.44], "O36": [9.83, 6.15, 6.35], "O39": [10.79, 11.23, 8.21], "O40": [9.98, 1.83, 4.52], "O41": [2.56, 3.73, 4.62], "O42": [4.91, 4.39, 2.91], "O44": [3.96, 1.68, 11.77], "O48": [9.03, 7.48, 8.53], "O49": [3.2, 1.56, 8.97], "O50": [3.65, 1.86, 6.2], "O52": [0.89, 3.87, 1.52], "O53": [8.3, 4.3, 5.12], "O62": [9.14, 2.31, 7.03], "O63": [6.41, 2.57, 3.96], "Sc65": [3.24, 5.42, 9.83], "Sc67": [5.34, 5.56, 7.07], "Sc68": [10.73, 2.54, 8.82], "Sc72": [7.92, 2.21, 5.28], "Sc73": [6.41, 11.05, 3.27], "Sc75": [1.81, 10.58, 8.82], "Sc83": [5.48, 0.51, 0.11], "Sc84": [6.47, 4.75, 4.31], "Sc86": [4.36, 2.8, 4.46], "Sc87": [2.3, 7.35, 7.51], "Sc88": [1.53, 5.44, 4.7], "Sc89": [10.02, 4.03, 6.24], "Sc92": [7.91, 6.76, 6.84], "Sc98": [5.34, 3.29, 1.29], "Sc99": [2.45, 3.43, 6.54], "Sc102": [2.11, 2.58, 11.55], "Sc104": [5.08, 1.67, 7.64], "C106": [3.07, 2.81, 8.99]}}, {"charge": "+3", "unpaired_electrons": 1, "carriers": "on or beside the defect", "formation_energy_in_r2scan_ev": -1.8, "correction_included_in_hse06_ev": 1.0, "bonds_of_the_added_C": "O at 1.32, O at 1.35, O at 1.39, Sc at 2.23 Å", "atoms_with_most_spin": [{"atom": "C106", "spin": 0.46}, {"atom": "Sc102", "spin": 0.14, "from_the_added_atom_angstrom": 2.2, "bonds": "O at 1.97, O at 2.03, O at 2.06, O at 2.10, C at 2.23, O at 2.41 Å"}, {"atom": "O9", "spin": 0.12, "from_the_added_atom_angstrom": 1.3, "bonds": "C at 1.35, Sc at 2.35, Sc at 2.37, Sc at 2.44 Å"}, {"atom": "O49", "spin": 0.11, "from_the_added_atom_angstrom": 1.3, "bonds": "C at 1.32, Sc at 2.15, Sc at 2.26 Å"}], "unpaired_electrons_tried_in_either_method": [1], "starts": {"HSE06": 1, "r²SCAN": 19}, "largest_force_ev_per_angstrom": 0.015, "relaxed_positions_of_atoms_that_moved_over_0.15_angstrom": {"O9": [1.73, 3.34, 9.23], "O15": [1.89, 10.59, 6.68], "O23": [1.08, 1.43, 10.21], "O39": [10.76, 11.26, 8.21], "O40": [10.07, 1.85, 4.46], "O41": [2.92, 4.1, 5.18], "O44": [4.08, 1.67, 11.97], "O46": [1.36, 6.21, 9.7], "O49": [2.94, 1.35, 8.95], "O52": [1.0, 3.94, 1.64], "O55": [6.11, 1.54, 9.39], "O62": [8.97, 2.3, 6.95], "Sc68": [10.63, 2.61, 8.68], "Sc75": [1.79, 10.44, 8.64], "Sc83": [5.48, 0.46, 0.12], "Sc91": [7.87, 1.26, 8.37], "Sc99": [2.4, 3.39, 6.97], "Sc102": [2.35, 2.72, 11.81], "Sc104": [4.86, 1.74, 7.8], "C106": [2.15, 2.13, 9.66]}}, {"charge": "+2", "unpaired_electrons": 0, "carriers": "on or beside the defect", "lowest_of_the_charges_tried_at_fermi_levels": "above 2.63 eV and below 3.35 eV", "formation_energy_in_r2scan_ev": -0.84, "correction_included_in_hse06_ev": 0.49, "bonds_of_the_added_C": "O at 1.28, O at 1.32, Sc at 2.35 Å", "other_minima": [{"uncorrected_energy_over_this_in_hse06_ev": 0.69, "unpaired_electrons": 0}], "unpaired_electrons_tried_in_either_method": [0, 2], "starts": {"HSE06": 2, "r²SCAN": 33}, "largest_force_ev_per_angstrom": 0.015, "relaxed_positions_of_atoms_that_moved_over_0.15_angstrom": {"O1": [5.18, 3.42, 8.61], "O9": [1.94, 3.56, 9.34], "O16": [4.08, 1.04, 3.99], "O19": [7.0, 4.09, 0.61], "O21": [6.97, 5.43, 7.98], "O23": [1.07, 1.26, 10.27], "O24": [1.16, 5.47, 6.9], "O27": [3.58, 5.53, 8.09], "O38": [3.75, 4.23, 0.74], "O40": [10.44, 1.76, 4.4], "O43": [3.69, 7.92, 6.54], "O48": [9.01, 7.5, 8.36], "O49": [3.75, 0.39, 9.21], "O50": [3.51, 2.06, 6.47], "O55": [6.26, 1.74, 9.46], "O59": [2.88, 8.56, 9.0], "O61": [5.0, 10.34, 6.85], "Sc65": [3.06, 5.18, 9.94], "Sc67": [5.26, 5.18, 7.0], "Sc74": [3.24, 0.01, 5.6], "Sc87": [2.27, 7.17, 7.64], "Sc91": [8.24, 1.3, 8.26], "Sc92": [7.73, 6.85, 6.78], "Sc99": [2.34, 3.7, 7.25], "Sc101": [4.69, 8.97, 8.22], "Sc104": [4.8, 1.41, 7.79], "C106": [6.3, 2.99, 9.04]}}, {"charge": "+1", "unpaired_electrons": 1, "carriers": "on or beside the defect", "formation_energy_in_r2scan_ev": 2.12, "correction_included_in_hse06_ev": 0.15, "bonds_of_the_added_C": "O at 1.36, O at 1.39, Sc at 2.23 Å", "atoms_with_most_spin": [{"atom": "C106", "spin": 0.51}, {"atom": "Sc78", "spin": 0.1, "from_the_added_atom_angstrom": 2.2, "bonds": "O at 2.02, O at 2.08, O at 2.13, O at 2.15, C at 2.23, O at 2.52 Å"}, {"atom": "O1", "spin": 0.1, "from_the_added_atom_angstrom": 1.4, "bonds": "C at 1.36, Sc at 2.13, Sc at 2.22 Å"}], "other_minima": [{"uncorrected_energy_over_this_in_hse06_ev": 0.34, "unpaired_electrons": 1}], "unpaired_electrons_tried_in_either_method": [1], "starts": {"HSE06": 3, "r²SCAN": 35}, "largest_force_ev_per_angstrom": 0.012, "relaxed_positions_of_atoms_that_moved_over_0.15_angstrom": {"O1": [5.18, 3.42, 8.52], "O9": [1.94, 3.56, 9.35], "O16": [4.08, 1.04, 3.99], "O19": [7.02, 4.12, 0.7], "O21": [6.93, 5.49, 8.04], "O23": [1.06, 1.27, 10.28], "O24": [1.13, 5.47, 6.92], "O27": [3.56, 5.55, 8.08], "O28": [6.44, 8.27, 7.62], "O36": [9.49, 6.11, 6.0], "O38": [3.76, 4.24, 0.74], "O40": [10.5, 1.74, 4.39], "O43": [3.64, 7.94, 6.55], "O44": [3.96, 1.66, 11.91], "O48": [8.99, 7.52, 8.34], "O49": [3.73, 0.4, 9.2], "O50": [3.48, 2.05, 6.45], "O59": [2.86, 8.56, 9.01], "O61": [4.97, 10.35, 6.84], "Sc65": [3.08, 5.18, 9.94], "Sc74": [3.22, 0.02, 5.6], "Sc87": [2.24, 7.16, 7.66], "Sc91": [8.13, 1.38, 8.26], "Sc92": [7.69, 6.85, 6.78], "Sc99": [2.32, 3.69, 7.26], "Sc101": [4.66, 8.99, 8.22], "Sc104": [4.82, 1.45, 7.8], "C106": [6.37, 2.98, 8.98]}}, {"charge": "0", "unpaired_electrons": 2, "carriers": "on or beside the defect", "formation_energy_in_r2scan_ev": 4.51, "bonds_of_the_added_C": "O at 1.31, Sc at 2.29, Sc at 2.34 Å", "atoms_with_most_spin": [{"atom": "C106", "spin": 1.2}, {"atom": "O55", "spin": 0.27, "from_the_added_atom_angstrom": 1.3, "bonds": "C at 1.31, Sc at 2.13, Sc at 2.21, Sc at 2.27 Å"}, {"atom": "Sc104", "spin": 0.11, "from_the_added_atom_angstrom": 2.3, "bonds": "O at 2.00, O at 2.10, O at 2.10, O at 2.14, O at 2.27, O at 2.33, C at 2.34 Å"}], "other_minima": [{"uncorrected_energy_over_this_in_hse06_ev": 0.23, "unpaired_electrons": 0}, {"uncorrected_energy_over_this_in_hse06_ev": 0.26, "unpaired_electrons": 2}], "unpaired_electrons_tried_in_either_method": [0, 2], "starts": {"HSE06": 3, "r²SCAN": 38}, "largest_force_ev_per_angstrom": 0.009, "relaxed_positions_of_atoms_that_moved_over_0.15_angstrom": {"O1": [4.05, 3.81, 8.17], "O13": [7.71, 9.33, 2.6], "O40": [10.51, 1.77, 4.41], "O41": [2.91, 4.12, 5.25], "O47": [9.04, 2.49, 9.9], "O55": [6.42, 1.37, 9.43], "O62": [9.01, 2.18, 6.59], "Sc91": [8.26, 1.26, 8.21], "C106": [6.52, 2.64, 9.13]}}, {"charge": "−1", "unpaired_electrons": 1, "carriers": "on or beside the defect", "formation_energy_in_r2scan_ev": 6.5, "correction_included_in_hse06_ev": 0.0, "bonds_of_the_added_C": "O at 1.38, Sc at 2.34, Sc at 2.42, Sc at 2.65 Å", "atoms_with_most_spin": [{"atom": "C106", "spin": 0.58}, {"atom": "O19", "spin": 0.19, "from_the_added_atom_angstrom": 1.4, "bonds": "C at 1.38, Sc at 2.08, Sc at 2.13, Sc at 2.52 Å"}], "other_minima": [{"uncorrected_energy_over_this_in_hse06_ev": 0.74, "unpaired_electrons": 1}], "unpaired_electrons_tried_in_either_method": [1, 3], "starts": {"HSE06": 2, "r²SCAN": 46}, "largest_force_ev_per_angstrom": 0.037, "relaxed_positions_of_atoms_that_moved_over_0.15_angstrom": {"O1": [4.34, 3.73, 8.34], "O8": [7.85, 6.27, 3.22], "O9": [1.53, 3.56, 9.31], "O14": [1.37, 1.23, 2.25], "O17": [9.16, 3.91, 1.99], "O19": [6.44, 4.79, 1.48], "O25": [4.23, 6.94, 0.31], "O27": [4.12, 6.39, 8.34], "O41": [3.3, 4.51, 5.77], "O42": [4.44, 4.34, 3.23], "O43": [3.5, 8.06, 6.45], "O44": [3.79, 1.68, 11.97], "O46": [1.13, 6.54, 9.73], "O55": [6.3, 1.36, 9.39], "Sc65": [4.62, 5.11, 9.87], "Sc67": [5.07, 5.16, 6.88], "Sc84": [6.54, 4.82, 4.0], "Sc87": [2.25, 7.21, 7.8], "Sc98": [5.16, 3.1, 1.7], "Sc99": [2.39, 3.57, 7.44], "Sc102": [2.19, 2.7, 11.1], "C106": [6.63, 4.38, 11.0]}}, {"charge": "−2", "unpaired_electrons": 0, "carriers": "on or beside the defect", "lowest_of_the_charges_tried_at_fermi_levels": "above 3.35 eV and below 3.92 eV", "formation_energy_in_r2scan_ev": 8.9, "correction_included_in_hse06_ev": 0.19, "bonds_of_the_added_C": "O at 1.49, Sc at 2.24, Sc at 2.25, Sc at 2.35, Sc at 2.40, Sc at 2.48 Å", "unpaired_electrons_tried_in_either_method": [0, 2], "starts": {"HSE06": 2, "r²SCAN": 33}, "largest_force_ev_per_angstrom": 0.036, "relaxed_positions_of_atoms_that_moved_over_0.15_angstrom": {"O1": [4.36, 3.73, 8.34], "O8": [7.86, 6.29, 3.25], "O9": [1.53, 3.57, 9.31], "O14": [1.39, 1.24, 2.26], "O17": [9.19, 3.98, 2.07], "O19": [6.34, 4.93, 1.53], "O25": [4.23, 6.96, 0.31], "O27": [4.15, 6.39, 8.34], "O41": [3.3, 4.51, 5.78], "O42": [4.42, 4.32, 3.22], "O43": [3.48, 8.04, 6.46], "O44": [3.83, 1.69, 11.97], "O46": [1.1, 6.55, 9.74], "O55": [6.29, 1.36, 9.39], "Sc65": [4.75, 5.12, 9.89], "Sc67": [5.07, 5.15, 6.87], "Sc84": [6.54, 4.83, 3.95], "Sc87": [2.25, 7.19, 7.82], "Sc98": [5.26, 3.13, 1.65], "Sc99": [2.4, 3.57, 7.44], "Sc102": [2.22, 2.72, 11.1], "C106": [6.69, 4.31, 11.05]}}, {"charge": "−3", "unpaired_electrons": 1, "carriers": "on or beside the defect", "formation_energy_in_r2scan_ev": 12.65, "correction_included_in_hse06_ev": 0.55, "bonds_of_the_added_C": "Sc at 2.21, Sc at 2.28, Sc at 2.33, Sc at 2.39, Sc at 2.41 Å", "atoms_with_most_spin": [{"atom": "C106", "spin": 0.68}], "unpaired_electrons_tried_in_either_method": [1], "starts": {"HSE06": 1, "r²SCAN": 32}, "largest_force_ev_per_angstrom": 0.012, "relaxed_positions_of_atoms_that_moved_over_0.15_angstrom": {"O1": [4.38, 3.72, 8.34], "O8": [7.89, 6.35, 3.32], "O9": [1.57, 3.52, 9.29], "O14": [1.36, 1.23, 2.24], "O17": [9.06, 3.95, 2.06], "O19": [5.99, 5.08, 2.13], "O25": [4.21, 6.94, 0.34], "O27": [4.16, 6.4, 8.35], "O32": [5.23, 7.47, 2.89], "O41": [3.35, 4.54, 5.84], "O42": [3.81, 4.05, 3.18], "O43": [3.5, 8.1, 6.48], "O44": [3.81, 1.68, 11.96], "O46": [1.06, 6.52, 9.71], "O52": [0.85, 3.76, 1.31], "O55": [6.32, 1.34, 9.41], "O63": [6.13, 2.64, 3.58], "Sc65": [4.75, 5.08, 9.91], "Sc67": [5.09, 5.15, 6.9], "Sc79": [-0.15, 2.6, 2.74], "Sc84": [6.62, 4.87, 4.06], "Sc87": [2.27, 7.18, 7.78], "Sc88": [1.75, 5.41, 4.93], "Sc95": [8.2, 2.45, 0.85], "Sc97": [8.0, 5.56, 1.24], "Sc98": [5.24, 3.19, 1.69], "Sc99": [2.42, 3.56, 7.45], "Sc100": [3.85, 5.8, 2.14], "Sc102": [2.2, 2.71, 11.13], "C106": [6.66, 4.14, 10.83]}}, {"charge": "−4", "unpaired_electrons": 0, "carriers": "on or beside the defect", "lowest_of_the_charges_tried_at_fermi_levels": "above 3.92 eV", "formation_energy_in_r2scan_ev": 15.01, "correction_included_in_hse06_ev": 0.95, "bonds_of_the_added_C": "Sc at 2.17, Sc at 2.21, Sc at 2.24, Sc at 2.33, Sc at 2.44 Å", "unpaired_electrons_tried_in_either_method": [0], "starts": {"HSE06": 1, "r²SCAN": 31}, "largest_force_ev_per_angstrom": 0.047, "relaxed_positions_of_atoms_that_moved_over_0.15_angstrom": {"O1": [4.4, 3.68, 8.35], "O7": [0.07, 4.17, 4.42], "O9": [1.61, 3.44, 9.29], "O16": [4.28, 1.13, 3.91], "O19": [4.92, 4.46, 3.04], "O24": [1.27, 5.42, 7.04], "O25": [4.09, 6.82, 0.42], "O27": [4.2, 6.35, 8.4], "O32": [5.33, 7.39, 2.91], "O33": [5.78, 3.65, 5.57], "O35": [6.62, 1.3, 1.2], "O36": [9.61, 6.14, 6.24], "O40": [10.44, 1.75, 4.38], "O41": [3.37, 4.68, 5.9], "O42": [2.49, 4.05, 3.49], "O43": [3.5, 7.96, 6.47], "O44": [3.89, 1.64, 11.9], "O46": [1.03, 6.46, 9.73], "O52": [0.86, 3.74, 1.19], "O55": [6.25, 1.29, 9.33], "O63": [6.74, 2.62, 3.27], "Sc64": [11.15, 5.74, 11.37], "Sc65": [4.77, 5.07, 10.0], "Sc74": [3.38, 0.06, 5.66], "Sc86": [3.99, 3.16, 4.6], "Sc87": [2.27, 7.06, 7.77], "Sc88": [1.72, 5.34, 4.83], "Sc99": [2.38, 3.58, 7.45], "Sc100": [3.41, 5.53, 2.18], "Sc102": [2.23, 2.62, 11.11], "C106": [6.69, 4.29, 11.06]}}]}